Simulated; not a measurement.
{"material": "P2₁/c La₂Si₂O₇(001) on P4/mmm TiAl(001)", "what": "A dielectric film's permittivity, and the inverse capacitance of its ideal interface, calculated in r²SCAN+rVV10", "check_against_measurements": "The interface capacitance from this method failed its check against measurements, so it is only an ideal, abrupt interface's and shouldn't be taken for a real device's. On six measured capacitors it did worse than guessing, being about 60 m²/F too low for two of amorphous Al₂O₃, for which sapphire stood in, and from 7 too low to 9 too high for the others. The permittivities were far better than guessing, but also missed the bars that were set beforehand: the static one through a few crystals with soft modes, and the electronic one narrowly.", "cell": {"method": "Both lattices are from r²SCAN+rVV10 in VASP, and the electrode is strained to fit the film. This is the pair's smallest fit, whose faces needn't be those that would grow. The learned potential PET-MAD, with D3's dispersion, relaxed 32 placings and chose the endings and how the two lie. r²SCAN+rVV10 in our DFT code then relaxed the stack to 0.01 eV/Å, within any symmetry that it nearly had, and with the electrode's last 3 Å held where that potential left it. The DFT runs have no spin. It wasn't searched for unstable modes, and nothing tests whether the two would react.", "film": {"bulk_lattice_lengths_A": [5.424, 8.746, 14.177], "atoms": 110, "thickness_between_outer_atoms_A": 33.4, "plane_at_the_interface_before_relaxing": "1 La and 2 O"}, "electrode": {"bulk_lattice_lengths_A": [2.806, 2.806, 4.061], "atoms": 36, "thickness_between_outer_atoms_A": 10.2, "plane_at_the_interface_before_relaxing": "6 Ti", "strain_in_the_plane": "+3.9% and −3.4%"}, "shortest_distance_across": "1.98 Å, from the electrode's Ti to the film's O"}, "definitions": "The permittivity is along the film's normal. For a film of thickness t, 1/C per area is t/(ε ε₀) plus this one interface's inverse capacitance, and a capacitor's other interface adds its own. t counts from where the film would begin if all its atoms had the density of its middle, and each Å by which that plane is moved into the film adds 11.29/ε m²/F. A negative value only means that the film acts thinner than t. The added oxide thickness is the same quantity in Å of SiO₂. The electrode's imperfect screening is included. A small part of that, the Fermi level's rise within its bands, was worked out from its levels outside the program. Here t counts from 1.63 Å above the electrode's highest atom. Our DFT code's own output counts t from the input's dielectric_boundary, midway between the two sides, and lacks that small part, so it prints another value.", "with_relaxed_ions": {"method": "r²SCAN+rVV10, on 5×3 k-points with 0.15 eV of Gaussian smearing. A charged sheet over the film draws in 3×10¹² holes per cm², and the values come from a straight line through the potential's change in the film. The ions relax in its field, at 0 K, with the film free along its normal and in shear but clamped in its plane. Constant forces cancel those that the first relaxation left. Electrons were tried first, with frozen ions, and gave no value.", "program": "Our DFT code (PAW, 500 eV)", "known_error": "The permittivity was a median of 4% from measurements at room temperature, on 39 crystals, but four of the five measured above 30 came out 18 to 110% too high. The inverse capacitance failed its check, and in trials on about 40 stacks a thicker film, a tighter relaxation or an electrode's finer k-mesh moved it by up to 0.8 m²/F, but for one that then fell into another structure.", "errors_from_the_lines_bend_and_any_leak_alone": {"permittivity": 0.03, "inverse_capacitance_m2_per_F": 0.05}, "static_permittivity": 10.7, "inverse_interface_capacitance_m2_per_F": -0.2, "added_oxide_thickness_A": -0.1}, "with_frozen_ions": {"method": "r²SCAN+rVV10, on 5×3 k-points with 0.15 eV of Gaussian smearing. A charged sheet over the film draws in 3×10¹² holes per cm², and the values come from a straight line through the potential's change in the film. The ions are frozen. Electrons were tried first, with frozen ions, and gave no value.", "program": "Our DFT code (PAW, 500 eV)", "known_error": "The permittivity was 5% too high on average, against 36 measured crystals. This inverse capacitance wasn't compared with measurements. A k-mesh twice as fine moved it by up to 0.3 m²/F on ten electrodes. VASP repeated it within 0.5 on five of the six stacks that had a value in both codes.", "errors_from_the_lines_bend_and_any_leak_alone": {"permittivity": 0.002, "inverse_capacitance_m2_per_F": 0.03}, "electronic_permittivity": 3.27, "inverse_interface_capacitance_m2_per_F": -0.9, "added_oxide_thickness_A": -0.3}, "bulk_crystal": {"method": "The dielectric response of the film's bulk crystal in r²SCAN+rVV10, along the film's normal, at 0 K and in a fixed cell", "program": "our DFT code", "known_error": "Against measurements, the electronic value was 5% too high on average (41 crystals). The static one was a median of 5% off (43), but up to 60% too high where a mode is soft, and over three times too high in rutile.", "warnings": ["Some of these results are doubtful; see the notes after them."], "pressure_at_this_lattice_GPa": -0.1, "static_permittivity": 10.7, "electronic_permittivity": 3.27, "notes_on_the_results": {"warnings": ["The static dielectric tensor may be off by 0.1% because a polar mode is soft. Rerun with .accuracy('high') and without any SCF tolerance, then compare the two tensors."]}}, "structure": {"about": "As relaxed above. The first 110 atoms are the film's.", "cell_in_the_plane_A": [[5.424, 0.0], [0.0, 8.746]], "symbols": "O O La Si O O La O O O Si Si O O O La O O Si La O O O O La Si O O La O O O Si Si O O O La O O Si La O O O O La Si O O La O O O Si Si O O O La O O Si La O O O O La Si O O La O O O Si Si O O O La O O Si La O O O O La Si O O La O O O Si Si O O O La O O Si La O O Al Ti Al Ti Al Ti Al Ti Al Ti Al Ti Al Ti Al Ti Al Ti Al Ti Al Ti Al Ti Al Ti Al Ti Al Ti Al Ti Al Ti Al Ti", "positions_A": "0.76 4.14 49.89; 3.81 3.47 50.92; 2.06 2.47 49.97; 4.59 4.36 49.82; 4.17 5.90 49.70; 1.41 7.12 48.49; 4.47 7.64 48.41; 0.34 1.40 48.45; 4.06 3.59 48.39; 3.20 1.17 48.15; 4.48 2.14 47.77; 1.63 6.71 46.97; 3.02 7.39 46.43; 1.59 5.13 46.57; 0.38 7.48 46.21; 1.61 0.96 46.19; 4.76 2.12 46.19; 2.11 2.93 45.16; 1.73 4.50 45.07; 4.37 7.13 44.27; 2.96 5.13 44.21; 0.38 4.73 44.18; 2.91 0.41 44.00; 0.31 0.79 43.97; 4.31 2.77 43.87; 1.55 0.14 43.14; 1.22 7.31 43.08; 4.02 6.36 42.01; 1.64 5.35 41.98; 2.91 3.13 41.84; 1.67 0.74 41.64; 0.32 3.08 41.62; 1.67 2.29 41.16; 4.25 6.50 40.42; 0.18 5.72 39.96; 4.24 8.06 39.95; 3.00 5.66 39.76; 4.27 3.44 39.63; 1.92 2.41 39.58; 4.73 1.50 38.51; 4.38 8.67 38.45; 1.60 6.04 37.74; 0.19 8.03 37.63; 3.02 8.42 37.59; 0.13 4.04 37.44; 2.96 3.65 37.40; 1.55 1.67 37.28; 4.20 4.30 36.58; 3.84 5.87 36.53; 1.23 6.76 35.45; 4.30 7.81 35.40; 0.15 1.29 35.27; 4.33 3.69 35.07; 2.98 1.35 35.05; 4.33 2.14 34.60; 1.47 6.64 33.87; 2.83 7.43 33.41; 1.47 5.09 33.38; 0.23 7.49 33.20; 1.50 0.97 33.06; 4.58 2.02 33.01; 1.97 2.91 31.94; 1.61 4.48 31.88; 4.26 7.12 31.18; 2.85 5.14 31.06; 0.25 4.73 31.02; 2.79 0.36 30.87; 0.19 0.76 30.83; 4.21 2.74 30.72; 1.43 0.11 30.01; 1.07 7.29 29.96; 3.87 6.41 28.88; 1.53 5.35 28.84; 2.81 3.12 28.71; 1.57 0.72 28.51; 0.22 3.06 28.47; 1.58 2.27 28.03; 4.11 6.51 27.29; 0.04 5.72 26.84; 4.10 8.04 26.78; 2.87 5.64 26.64; 4.16 3.44 26.49; 1.85 2.40 26.45; 4.73 1.50 25.45; 4.31 8.70 25.31; 1.48 5.99 24.61; 0.13 8.02 24.50; 2.98 8.53 24.39; 5.43 4.05 24.28; 2.85 3.65 24.26; 1.43 1.72 24.14; 4.07 4.33 23.41; 3.69 5.90 23.42; 0.95 6.37 22.27; 4.27 7.88 22.32; -0.01 1.35 22.28; 4.17 3.73 21.91; 2.92 1.36 21.53; 4.32 2.19 21.36; 1.34 6.57 20.74; 2.83 7.14 20.47; 1.04 5.22 19.80; 0.31 7.75 20.22; 1.45 1.16 19.55; 4.86 2.17 19.85; 1.62 3.02 18.02; 1.32 4.60 18.30; 4.26 6.78 18.60; 2.60 5.38 17.71; 5.36 4.85 17.48; 1.27 4.35 6.00; 5.34 5.80 7.92; 1.27 4.36 9.98; 5.34 5.77 12.02; 1.28 4.22 14.03; 5.34 5.85 15.69; 1.27 1.43 6.00; 5.34 2.89 7.92; 1.27 1.43 9.96; 5.34 2.88 11.95; 1.27 1.46 14.04; 5.41 2.96 16.17; 1.27 7.26 6.00; 5.34 8.72 7.92; 1.27 7.25 9.99; 5.34 0.02 11.98; 1.27 7.34 13.92; 5.32 8.69 15.91; 3.99 4.35 6.00; 2.63 5.80 7.92; 3.99 4.36 9.98; 2.63 5.76 12.02; 3.98 4.21 14.04; 2.62 5.84 15.79; 3.99 1.43 6.00; 2.63 2.89 7.92; 3.99 1.43 9.96; 2.63 2.87 11.97; 3.99 1.47 14.04; 2.59 2.71 16.13; 3.99 7.26 6.00; 2.63 8.72 7.92; 3.99 7.25 9.99; 2.63 0.00 11.96; 3.98 7.34 13.92; 2.62 8.66 15.90"}, "run_times": ["structure search with the learned potential PET-MAD and D3 (146 atoms): 367 s on 16 vCPUs (AMD EPYC).", "r²SCAN+rVV10 relaxation of the stack in our DFT code (146 atoms): 849 s on 32 vCPUs (AMD EPYC).", "r²SCAN+rVV10 gating of the stack with frozen ions in our DFT code, 2 runs (146 atoms): 627 to 636 s each on 32 vCPUs (AMD EPYC).", "r²SCAN+rVV10 gating of the stack with relaxed ions in our DFT code (146 atoms): 3,526 s on 60 vCPUs (Intel Xeon).", "r²SCAN+rVV10 dielectric response of the bulk crystal in our DFT code (44 atoms): 197 s on 32 vCPUs (AMD EPYC)."]}